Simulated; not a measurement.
{"step": "dmap* → CH3N(CH3)CH2CH(CH2)O* + H*", "abbreviations": {"dmap": "1-dimethylamino-2-propoxide, C5H12NO"}, "face": "θ-CuAl₂(001)", "about": "Part of a network of reactions for the thermal atomic layer deposition of CuAl2 on itself. The slab was cut from the crystal at rev-vdW-DF2's lattice (a = 6.044, c = 4.870 Å), and is 7.1 Å thick, with its lowest 55% of atoms held and Al outermost. In rev-vdW-DF2 it had the lowest surface energy of 29 endings of 9 low-index faces that aren't polar, each in its smallest cell, at chemical potentials midway between those of the film's equilibria with its two neighbouring solids. In rev-vdW-DF2's tests of this slab with Cl, CO and an adatom, a finer k-mesh than the energies' moved an energy of adsorption by up to 0.07 eV (5.8%), a wider cell (where the site was the same) by 0.02 eV (1.8%), and more held layers by 0.10 eV (8.0%), where the percentages are of those energies' mean size. The film is taken to be this form of the crystal, though it may grow in another, or be amorphous.", "method": "Plane-wave PAW DFT in our DFT code. rev-vdW-DF2 made the structures and vibrations, from starts that learned potentials proposed, and r²SCAN+rVV10, optB88-vdW and RPBE are single points on those structures. optB88-vdW is close kin to rev-vdW-DF2, so their agreement shows little, and RPBE has no dispersion, so it binds large fragments too weakly. A star marks what is adsorbed. Each fragment is alone in its cell on a clean face, where a film that grows is crowded and rough. Energies are electronic, with no zero-point energy unless they say so. The slab is Al64Cu24, with its lowest 48 atoms held, in a cell of 1.46 nm² by 25 Å, with a dipole correction. Its k-mesh is 3×3 for structures and 3×3 for energies, which are extrapolated from a Gaussian smearing of 0.2 eV. Each energy had a search for lower electronic states. rev-vdW-DF2's also tested for a magnet, and the other methods have spin only where it found one. Wavenumbers are with the slab held still, so by the reduced mass the stretch of a bond to one of its atoms is too low, by up to about half where that atom is much the lighter. Reactants and products are each at their lowest found, and apart, from runs that aren't among those timed here. Atoms count as bonded within 1.22 times the sum of their covalent radii plus 0.1 Å, and hollows of different stacking aren't told apart.", "search": "The learned potential PET-MAD began 18 scans and 40 guesses with the bonds half made, and refined the lowest, which it also tried at 24 other places. Another learned potential climbed from 32 copies of the lowest tops. DFT tried 3 of the lowest paths, and a lower one may exist. Moves between sites and conformers are taken to be faster than the step. One calculator jumped between all these structures, which is the likely cause of any warning on its trajectory's energy.", "known_errors": ["Against 15 barriers of small molecules on Ru, Rh, Ir and NiAl, derived from measurements (three are those of functionals that match molecular beams, one of them RPBE), the mean absolute error was 0.41 eV (46% of the mean size) in rev-vdW-DF2, 0.50 (55%) in r²SCAN+rVV10, 0.35 (39%) in optB88-vdW and 0.16 (18%) in RPBE. On average rev-vdW-DF2 put the 7 from the gas 0.56 eV (77%) too low, the 5 splittings on the surface 0.29 eV (31%) too low and the 3 recombinations 0.28 eV (22%) too high. In rev-vdW-DF2, 29 differences between them of over 0.2 eV (0.87 on average) were 58% off, and 86% had the right sign. So rev-vdW-DF2 missed our pass mark (0.2 eV and 25%, with differences under 50% off and 85% right in sign). RPBE met it. Trends between faces are barely tested. No measured case had a halogen, a precursor or a large ligand, or was on Mo or a silicide.", "A random 162 steps were searched again on PET-MAD alone, about three times as hard and from another seed. In rev-vdW-DF2 its top was over 0.1 eV lower (about 14% of a typical barrier) in 24, and that much higher in 11. Only 10 of the lower ones were converged saddles that lead to the products, and those were at most 0.5 eV lower.", "As a test of the program alone, VASP made r²SCAN+rVV10 single points on the same structures for 1099 steps of smaller fragments without spin. Its barriers differed from our DFT code's by a mean 0.004 eV (0.6% of their mean size), and by at most 0.03."], "outcome": "The top is a saddle that was converged on DFT's forces, with a negative curvature along its mode. DFT relaxations from its two sides gave the structures before and after it. Those could stop at 0.05 eV/Å, so either may be a shelf and no true minimum.", "top_above_the_reactants_eV": {"rev-vdW-DF2": 1.63, "r²SCAN+rVV10": 1.64, "optB88-vdW": 1.68, "RPBE": 1.72, "range": "0.09 eV, 5% of their mean size (0.05 eV without RPBE)"}, "reaction_energy_eV": {"rev-vdW-DF2": 0.26, "r²SCAN+rVV10": 0.37, "optB88-vdW": 0.15, "RPBE": 0.32, "range": "0.22 eV, 80% of their mean size (0.22 eV without RPBE)", "signs": "agree"}, "rates": {"about": "By transition-state theory, at kT/h over the highest in free energy of the top and the two sides, with no tunnelling, diffusion or count of equivalent paths. Where two fragments meet, a constant is per site, and is to be multiplied by both coverages. The adsorbate's atoms vibrate harmonically on a rigid slab, with imaginary modes and those under 50 cm⁻¹ raised to that, which understates the entropy of what is loosely bound.", "°C": [200, 300, 400], "forward": {"rev-vdW-DF2_zero_point_change_to_the_top_eV": -0.23, "rev-vdW-DF2_prefactor_over_the_top_at_300_°C_per_s": "4.5e+12", "log10_rate_constant_per_s": {"rev-vdW-DF2": [-2.4, 0.3, 2.2], "r²SCAN+rVV10": [-2.5, 0.2, 2.1], "optB88-vdW": [-2.9, -0.1, 1.9], "RPBE": [-3.4, -0.5, 1.5], "range": [1.0, 0.8, 0.7], "range_without_RPBE": [0.5, 0.4, 0.3]}}, "backward": {"rev-vdW-DF2_zero_point_change_to_the_top_eV": -0.07, "rev-vdW-DF2_prefactor_over_the_top_at_300_°C_per_s": "2.0e+13", "log10_rate_constant_per_s": {"rev-vdW-DF2": [-0.5, 1.9, 3.7], "r²SCAN+rVV10": [0.4, 2.7, 4.4], "optB88-vdW": [-2.3, 0.5, 2.4], "RPBE": [-0.9, 1.6, 3.4], "range": [2.7, 2.2, 2.0], "range_without_RPBE": [2.7, 2.2, 2.0]}}}, "in_rev-vdW-DF2": {"apart": {"dmap*": "O to 2 Al; N to 1 Al", "CH3N(CH3)CH2CH(CH2)O*": "C to 1 Al; O to 2 Al; N to 1 Al", "H*": "H to 1 Al"}, "along_the_path": {"before": {"eV_against_the_top_on_the_structures_mesh": -1.64, "parting_C1–H4_Å": 1.1, "bonded": "O to 2 Al; N to 1 Al"}, "top": {"eV_against_the_top_on_the_structures_mesh": 0.0, "parting_C1–H4_Å": 1.62, "bonded": "C to 1 Al (×2); H to 1 Al; O to 2 Al; N to 1 Al"}, "after": {"eV_against_the_top_on_the_structures_mesh": -1.22, "parting_C1–H4_Å": 2.97, "bonded": "C to 1 Al (×2); H to 2 Al; O to 2 Al; N to 1 Al"}}, "at_the_top": {"bonds_to_the_slab_Å": {"C1–Al(s)": [2.3], "H4–Al(s)": [1.95], "C5–Al(s)": [2.55], "O7–Al(s)": [1.85, 1.87], "N11–Al(s)": [2.22]}, "own_bonds_Å": {"C1–C5": 1.53, "C5–O7": 1.46, "C5–C8": 1.52, "C8–N11": 1.5, "N11–C12": 1.48, "N11–C16": 1.48}, "bader_charge_e": -1.78, "bader_charges_e": {"C1": -0.36, "C5": 0.43, "O7": -1.45, "C8": 0.29, "N11": -1.08, "C12": 0.28, "C16": 0.29}, "work_function_eV": {"clean": 4.06, "with_it": 3.06}, "largest_move_of_a_slab_atom_Å": 0.66, "wavenumbers_cm-1": "1227i 56 79 122 135 176 181 194 245 265 283 326 363 365 430 475 502 516 674 726 811 831 897 955 964 999 1001 1046 1076 1090 1154 1168 1206 1219 1250 1286 1299 1346 1385 1393 1407 1423 1427 1434 1446 1449 2899 2910 2912 2918 2961 2971 2991 2997 3022 3026 3038", "structure_Å": "C1 0.00 0.00 2.36; H2 -0.70 0.82 2.57; H3 0.84 0.02 3.06; H4 0.95 0.78 1.30; C5 -0.69 -1.37 2.35; H6 0.04 -2.14 2.66; O7 -1.06 -1.64 0.96; C8 -2.00 -1.49 3.10; H9 -2.63 -0.63 2.86; H10 -1.84 -1.53 4.20; N11 -2.72 -2.72 2.65; C12 -2.08 -3.94 3.20; H13 -2.65 -4.82 2.88; H14 -1.06 -4.04 2.81; H15 -2.05 -3.90 4.30; C16 -4.12 -2.66 3.13; H17 -4.65 -3.56 2.81; H18 -4.14 -2.59 4.23; H19 -4.62 -1.78 2.70; Al(s) -0.07 -0.35 0.09; Al(s) -2.49 -2.73 0.44"}}, "doubts": ["Some of these results are doubtful; see the notes after them."], "notes_on_the_results": {"doubts": ["CH3N(CH3)CH2CH(CH2)O* moves an atom of the slab by 0.85 Å, so it doesn't simply lie on the face as that was cut."]}, "run_times": ["a search for a fragment's poses with the learned potential PET-MAD (107 atoms): 994 s on 16 vCPUs (AMD EPYC).", "a search for a step's saddles with the learned potential PET-MAD (107 atoms): 1,108 s on 16 vCPUs (AMD EPYC).", "rev-vdW-DF2 search for a saddle and its ends in our DFT code, with the learned potential PET-MAD choosing the steps, 2 runs (107 atoms): 669 to 923 s each on 16 vCPUs (AMD EPYC).", "rev-vdW-DF2 relaxation of a slab in our DFT code (88 atoms): 45 s on 16 vCPUs (AMD EPYC).", "rev-vdW-DF2 single point on a slab in our DFT code, with a search for lower electronic states, 3 runs (88 to 107 atoms): 29 to 243 s each on 16 vCPUs (AMD EPYC).", "r²SCAN+rVV10 single point on a slab in our DFT code, with a search for lower electronic states, 2 runs (88 to 107 atoms): 112 to 132 s each on 16 vCPUs (AMD EPYC).", "optB88-vdW single point on a slab in our DFT code, with a search for lower electronic states, 2 runs (88 to 107 atoms): 32 to 52 s each on 16 vCPUs (AMD EPYC).", "RPBE single point on a slab in our DFT code, with a search for lower electronic states, 2 runs (88 to 107 atoms): 34 to 46 s each on 16 vCPUs (AMD EPYC).", "searches for saddles and their ends with a learned potential, and not DFT (107 atoms): 24 s on one shared H100.", "rev-vdW-DF2 force constants of an adsorbate by finite differences in our DFT code, 4 runs (107 atoms): 525 to 1,047 s each on 16 vCPUs (AMD EPYC)."]}